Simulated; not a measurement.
{"formula": "Li4AgGe", "space_group": "Cmcm", "property": "orbital make-up of the electronic states", "method": {"name": "r²SCAN, with Löwdin's projections of the states", "program": "our DFT code", "known_error": "In our tests on 61 crystals, our DFT code and VASP agreed within 0.05 eV on a centre and 1 point on a share nine times in ten, but another choice of orbitals often changes a share by 10 to 60% of itself, and typically moves a centre by 0.1 eV, or by 0.3 for an early metal's d and 0.7 for a metal's p."}, "notes": ["Our DFT code projects the states on free atoms' orbitals, made orthogonal by Löwdin's method, and our own script averages over energy, so counts and shares are approximate.", "A shell's centre is the mean energy of the middle 80% of its filled states, over all its element's atoms, and its marks are the means around their 10% and 90% points. Its count includes its share of the bonds, so a formally empty shell has one too.", "Energies are from the Fermi level, and states are counted down to −12 eV, or −17 for Ge 4s and Ge 4p. A shell may have gaps between its marks, so its centre is a mean and needn't be a level. Weight in a distant band can pull a mark far out, and the centre too.", "Densities of states are of both spins, and are converged to about 5%, except beside narrow peaks and in dips. Those at the Fermi level are averaged over about 0.1 eV, so beside a steep edge they take in its tail."], "caution": "Some of these results are doubtful; see the notes after them.", "values": {"filled_shells": {"Ag 4d": {"electrons_per_atom": 9.8, "centre_eV": -5.1, "lower_mark_eV": -5.4, "upper_mark_eV": -4.7}, "Ge 4s": {"electrons_per_atom": 1.6, "centre_eV": -8.3, "lower_mark_eV": -9.0, "upper_mark_eV": -3.5}, "Ge 4p": {"electrons_per_atom": 4.0, "centre_eV": -2.03, "lower_mark_eV": -4.5, "upper_mark_eV": -0.6}}, "states_at_the_fermi_level_per_eV_per_atom": 0.3, "mean_states_per_eV_per_atom_in_ranges_from_the_fermi_level": {"−1.5 to 0 eV": 0.29, "−0.3 to 0 eV": 0.32, "0 to 0.3 eV": 0.24, "0 to 1.5 eV": 0.18}, "shares_at_the_fermi_level_percent": {"Ge 4p": 33, "Ag 4d": 3, "Ge 4s": 3, "the rest": 61}, "states_at_the_fermi_level_per_eV_per_atom_of_its_element": {"Ag 4d": 0.055, "Ge 4s": 0.053, "Ge 4p": 0.6}}, "structure": {"cell": {"a": 5.301, "b": 15.18, "c": 4.455}, "sites": [["Li", "8g", 0.2316, 0.0418, 0.25], ["Li", "8g", 0.2451, 0.2079, 0.25], ["Ag", "4c", 0, 0.3816, 0.25], ["Ge", "4c", 0, 0.8697, 0.25]], "relaxed_in": "r²SCAN", "starting_structure": "a calculated one from the Alexandria database"}, "ground_state": {"method": "r²SCAN", "program": "our DFT code", "energy_above_hull_meV_per_atom": 31, "magnetic_order": "none"}, "notes_on_the_results": {"notes": ["Within 1.5 eV of the Fermi level the density of states, per eV and atom and averaged over about 0.1 eV, is highest (0.37) at −1.40 eV. It stays above half of that from −2.83 to +0.33 eV, which reaches beyond those 1.5 eV. Within 1.5 eV of the Fermi level it is lowest (0.13) at +0.70 eV.", "The rest of the states lies in shells that aren't named, such as most elements' outer s, or in no orbital, as between the atoms. At the Fermi level it is so large that the named shells are a poor description. Most metals' empty p shells aren't projected on, so their neighbours' counts and shares take in part of that weight."]}, "run_times": {"this_property": ["Our DFT code, r²SCAN single point with density of states (12 atoms, 392 k-points, 2,535-point k-mesh for the density of states): 42 s on 16 vCPUs (Intel Xeon)."]}}